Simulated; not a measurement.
{"formula": "Zn2Ga5Al2", "space_group": "Ima2", "property": "optical response and colour of a metal", "method": {"name": "r²SCAN", "program": "dft", "known_error": "In our tests on 21 metals, its reflectance near 633 nm missed the measured one by 4 percentage points in the median, but by 19 to 28 in copper, TiN and AuAl₂, and in an earlier test by 38 in VN."}, "notes": ["The spectrum is that of independent particles, without local fields or spin–orbit coupling. The free electrons' damping isn't calculated, but taken as 0.1 eV. The transitions between bands are smeared by 0.1 eV, and their lifetimes, which would smooth peaks and dips, are left out.", "A reflectance is a flat surface's at normal incidence, and the colour is that of its mirror reflection in daylight. They and ε are means over polarisations. The film is free-standing and has that mean ε, and the sunlight is AM1.5G. The sphere is far smaller than the wavelength, and a value for a range is a mean over photon energy.", "The lowest plasmon is taken as the first energy at which ε₁ rises through zero with an ε₂ under 2, or under 5 if that zero is sharp. The strongest peak of energy loss can lie far higher. Over 8 eV ε₁ often grazes zero, so the plasmon can be many eV wide, and another zero could have counted. Its energy hasn't been tested against measurement."], "caution": "The crystal's structure or ground state is in some doubt; see the notes after the results.", "values": {"unscreened_plasma_energy_of_free_electrons_eV": 6.24, "least_unscreened_plasma_energy_over_polarisations_eV": 5.47, "polarisation_of_plasmon_and_onset": "along c", "lowest_plasmon_eV": 13.97, "interband_onset_eV": null, "reflectance_percent": {"450 nm": 84, "550 nm": 83, "633 nm": 83, "650 nm": 83}, "permittivity_at_633_nm": {"ε1": -39, "ε2": 35}, "interband_ε2": {"0.5 eV": 236, "0.75 eV": 121, "1 eV": 90, "1.25 eV": 66, "1.5 eV": 55, "2 eV": 33, "3 eV": 11, "5 eV": 2.3}, "plasmonic_quality_−ε1/ε2_at_633_nm": 1.1, "colour_CIELAB": {"L*": 93, "a*": 0, "b*": -1, "C*": 1}, "sunlight_absorbed_by_an_opaque_piece_percent": 16, "daylight_through_a_10_nm_film_percent": 9, "width_of_hyperbolic_range_eV": 0.0, "absorption_of_a_small_sphere_in_water_um2_per_um3": {"400 to 700 nm": 4.6, "700 to 1350 nm": 1.5}, "mean_interband_ε2_from_800_to_2500_nm": 100}, "structure": {"cell": {"a": 13.695, "b": 7.97, "c": 5.787}, "sites": [["Zn", "4a", 0, 0, 0], ["Zn", "4b", 0.25, 0.0348, 0.0393], ["Ga", "4b", 0.25, 0.7863, 0.3412], ["Ga", "8c", 0.0492, 0.7092, 0.8295], ["Ga", "8c", 0.1448, 0.2817, -0.1623], ["Al", "8c", 0.1428, 0.5276, 0.1524]], "relaxed_in": "r²SCAN", "starting_structure": "a calculated one from the Alexandria database"}, "ground_state": {"method": "r²SCAN", "program": "dft", "energy_above_hull_meV_per_atom": 99, "magnetic_order": "none"}, "notes_on_the_results": {"notes": ["The free electrons' plasma energy is 6.24 eV (5.5 along a, 6.1 along b and 7.0 along c). The plasmon is given for light polarised along c, where the crystal conducts best. With the transitions between bands, the lowest plasmon lies at 13.97 eV, where that polarisation's ε₁ rises through zero and ε₂, with the free electrons' part, is 0.19.", "For light polarised along c, the ε₂ of the transitions between bands is already over 1 at 0.3 eV, the lowest energy that is looked at, so no onset is given. A clear window, in which it stays under 1 just above the plasmon, is looked for only where the plasmon lies under 5 eV.", "At 633 nm, depending on the polarisation, it reflects 82% along a, 79% along b and 87% along c, a contrast of 9 points by the unrounded values.", "The absorption of a small sphere of it in water has no strong, clear peak between 0.5 and 5 eV, but rises to 46 μm² per μm³ by 5 eV. The sphere's plasmon needs ε₁ near −3.5 and a small ε₂.", "The remaining notes are on the crystal's structure and ground state.", "The crystal's relaxation moved far from the starting structure."]}, "run_times": {"this_property": ["r²SCAN single point with independent-particle optics (18 atoms, 192 k-points, 96-point k-mesh for the optics, 190 bands, k·p interpolation between the k-points): 2.0 min on 16 vCPUs (Intel Xeon)."]}}